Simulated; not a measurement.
{"formula": "MgC2S2O6F6", "space_group": "R-3", "property": "Raman spectrum", "method": {"name": "harmonic modes at Γ, from force constants by displacements in r²SCAN+rVV10, and Born charges and Raman tensors by perturbation theory in r²SCAN, with Placzek's formula for a powder's areas at 532 nm and 300 K, off resonance", "program": "The DFT code, with our own scripts for the modes, their symmetries and their areas", "known_error": "In our tests on 40 insulators, half of 110 measured Raman lines were met within 1.4%, and nine in ten within 7%; the line of largest area was the one that is measured strongest in 8 of 10 crystals (whose spectra we took from memory), and no efficiency was set against a measured one."}, "notes": ["Strongest means of largest area. Widths aren't calculated, and a narrow line may stand taller.", "Only a few kinds of bond are examined in naming a mode's motion, so it may also stretch others.", "The remaining notes are on the crystal's structure and ground state.", "The gap in r²SCAN+rVV10 is typically 20 to 30% too narrow, by our tests."], "caution": "Some of these results are doubtful; see the notes after them.", "structure": {"cell": {"a": 4.942, "c": 30.427}, "sites": [["Mg", "3a", 0, 0, 0], ["C", "6c", 0, 0, 0.2211], ["S", "6c", 0, 0, 0.2817], ["O", "18f", 0.0301, 0.4039, 0.3734], ["F", "18f", 0.0294, 0.2671, 0.2066]], "relaxed_in": "r²SCAN+rVV10", "starting_structure": "a calculated one from the Materials Cloud three-dimensional crystals database, as copied in the data set Massive Atomic Diversity"}, "values": {"lines_allowed_by_symmetry": 16, "strongest_line_cm-1": 768, "strongest_line_percent_of_area": 15, "strongest_line_efficiency_1e-9_per_cm_per_sr": 22, "total_efficiency_1e-9_per_cm_per_sr": 150, "lines": [{"frequency_cm-1": 58, "symmetry": "Eg", "area_percent_of_strongest": 9, "kinetic_energy_and_motion": "F 82%; shifts CF₃ groups"}, {"frequency_cm-1": 72, "symmetry": "Ag", "area_percent_of_strongest": "<1", "kinetic_energy_and_motion": "F 99%; turns CF₃ groups"}, {"frequency_cm-1": 118, "symmetry": "Eg", "area_percent_of_strongest": 11, "kinetic_energy_and_motion": "O 61%, S 25%; shifts SO₃ groups"}, {"frequency_cm-1": 135, "symmetry": "Ag", "area_percent_of_strongest": 59, "kinetic_energy_and_motion": "F 48%, O 26%, S 17%; shifts CF₃ groups"}, {"frequency_cm-1": 228, "symmetry": "Ag", "area_percent_of_strongest": 60, "kinetic_energy_and_motion": "O 88%; turns SO₃ groups"}, {"frequency_cm-1": 235, "symmetry": "Eg", "area_percent_of_strongest": 3, "kinetic_energy_and_motion": "F 52%, O 42%"}, {"frequency_cm-1": 350, "symmetry": "Ag", "area_percent_of_strongest": 61, "kinetic_energy_and_motion": "O 54%, F 31%; shifts SO₃ groups"}, {"frequency_cm-1": 368, "symmetry": "Eg", "area_percent_of_strongest": 84, "kinetic_energy_and_motion": "O 53%, F 39%"}, {"frequency_cm-1": 522, "symmetry": "Eg", "area_percent_of_strongest": 6, "kinetic_energy_and_motion": "F 54%, O 36%; bends CF₃ groups"}, {"frequency_cm-1": 586, "symmetry": "Eg", "area_percent_of_strongest": 59, "kinetic_energy_and_motion": "O 43%, F 36%, S 16%"}, {"frequency_cm-1": 652, "symmetry": "Ag", "area_percent_of_strongest": 15, "kinetic_energy_and_motion": "S 41%, O 40%; bends SO₃ groups"}, {"frequency_cm-1": 768, "symmetry": "Ag", "area_percent_of_strongest": 100, "kinetic_energy_and_motion": "F 73%; bends CF₃ groups"}, {"frequency_cm-1": 1087, "symmetry": "Ag", "area_percent_of_strongest": 99, "kinetic_energy_and_motion": "O 65%, C 19%; stretches S–O symmetrically"}, {"frequency_cm-1": 1167, "symmetry": "Eg", "area_percent_of_strongest": 15, "kinetic_energy_and_motion": "C 74%, F 24%; stretches C–F antisymmetrically"}, {"frequency_cm-1": 1222, "symmetry": "Ag", "area_percent_of_strongest": 60, "kinetic_energy_and_motion": "C 55%, O 20%, F 15%; stretches C–S"}, {"frequency_cm-1": 1243, "symmetry": "Eg", "area_percent_of_strongest": 36, "kinetic_energy_and_motion": "O 56%, S 42%; stretches S–O antisymmetrically"}], "optical_modes_by_where_symmetry_allows_them": {"Raman": "8Ag + 8Eg", "infrared": "8Au + 8Eu"}, "mean_electronic_permittivity": 2.11}, "ground_state": {"method": "r²SCAN+rVV10", "program": "dft", "energy_above_hull_meV_per_atom": 144, "magnetic_order": "none"}, "notes_on_the_results": {"notes": ["The line at 1087 cm⁻¹ is 99% as strong as the strongest, so a small error could make them change places.", "In the vibration at 768 cm⁻¹, with the largest move of an atom taken as 0.1 Å, the first-order changes of length include +0.07 Å for C–F (1.33 Å long), +0.02 Å for S–O (1.45 Å long) and +0.13 Å for C–S (1.84 Å long).", "In its harmonic spectrum, by frozen waves, a mode at Γ or on the zone's boundary is too soft, beside the calculation's noise, to be sure of its frequency or that it's real."]}, "run_times": {"this_property": ["r²SCAN+rVV10 finite-difference Γ-point phonons with their ground state (17 atoms, 49 k-points): 70 s on 16 vCPUs (AMD EPYC).", "r²SCAN DFPT permittivity and Born charges with their ground state (17 atoms, 49 k-points, further k-points of its own for the field's response): 9 s on 16 vCPUs (AMD EPYC).", "r²SCAN DFPT Raman tensors and χ⁽²⁾ with their ground state (17 atoms, 16 k-points, 32-point k-mesh for the density and further k-points of its own for the field's response): 21 s on 16 vCPUs (AMD EPYC).", "Together these used 27 vCPU-minutes."]}}